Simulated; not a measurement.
{"material": "amorphous SiO₂/largely crystalline HfO₂ with an oxide layer of 50% Cs and 50% Te", "family": "dipole layers between amorphous silica and largely crystalline hafnia", "design": {"dopant": "Te", "codopant": "Cs", "share": 50}, "added_cations_1e14_per_cm2": {"Cs": 3.63, "Te": 3.63}, "method": "Learned potentials made this structure. NEP89 quenched the two films, and PET-MAD relaxed them, and then, with every mass set to 25 u, melted the middle of the stack at 5000 K, held it at 3200 K for 4.5 ps, cooled it to 1400 K in 9 ps and then to 100 K, and relaxed it. r²SCAN at 500 eV (PAW, Γ point, dipole correction) then relaxed it for up to 12 steps, towards 0.12 eV/Å. Atoms tagged 0 stayed where the potentials put them, and those tagged 2 moved as one body. The undoped stacks' and crystalline oxides' values were calculated beforehand in the DFT code, with the same PAW files. A threshold shift is the vacuum step of a blank, which is the same stack with a layer of HfO₂, less this stack's.", "check_against_measurements": "This method missed its check: for six elements, differences between mean shifts were 0.32 V off, where 0.25 was allowed and predicting no change gives 0.44. That supports a large change's direction, and not its size. The other quantities are unchecked. No measured shift was compared for Cs. No measured shift was compared for Te.", "limits": "There is no silicon channel, gate metal or fixed charge, and the layer was put at the interface by hand. The potentials have no explicit long-range electrostatics. PET-MAD's energies favour large dipoles more than r²SCAN's do, so it probably exaggerates differences between layers. The slab's free faces can set its gap. The melt's height is fixed by an assumed volume for each oxide, which the added thickness mostly repeats.", "note": "This is one small glass. Its step scatters from glass to glass by 0.6 to 1.2 V, depending on the layer, so only the mean of many is a prediction. A state's shares are as the DFT code divides it among the atoms, and another division would give other shares.", "zero_of_the_shifts": "The blank only adds HfO₂ to HfO₂, which should shift nothing, yet its vacuum step lies 0.26 ± 0.05 V from that of the stack with no layer, for an unknown cause. So the zero of these shifts is unsure by about that much, and those from the blank were mostly more negative than the measured ones.", "threshold_shift_of_all_cells_V": {"mean": -1.445, "standard_error": 0.093, "cells": 127, "mean_from_the_stack_with_no_layer": -1.183}, "r2SCAN": {"vacuum_step_hafnia_less_silica_eV": 0.025, "slab_gap_eV": 3.426, "highest_filled_state_shares": {"O": 0.92, "Si": 0.01, "Hf": 0.02, "Te": 0.03, "Cs": 0.01}, "lowest_empty_state_shares": {"O": 0.46, "Si": 0.04, "Hf": 0.03, "Te": 0.41, "Cs": 0.07}, "threshold_shift_V": -1.041, "largest_force_left_eV_per_angstrom": 0.491, "dopants": {"Cs": {"effective_coordination_number": 5.36, "oxygen_bond_angstrom": 3.113, "share_of_its_oxygens_on_Si": 0.42, "share_of_its_oxygens_on_Hf": 0.58}, "Te": {"effective_coordination_number": 3.73, "oxygen_bond_angstrom": 1.961, "share_of_its_oxygens_on_Si": 0.36, "share_of_its_oxygens_on_Hf": 0.43}}, "Si_O_Si_bridges": 44, "oxygens_on_one_Si": 8, "O_O_bonds": 0}, "structure_from_the_learned_potentials": {"cell_angstrom": [10.5, 10.5, 30.0], "elements": "O Si O O O Si Si Si Si O O Si O O O O Si O O O O O O Si O Si O O O O O Si O O O O Si O O Si O O Si O Si Si O O O Si Si Si Si O Si Si O Si O O O Si Si O O O O O O O O O O Hf O O O Hf Hf Hf O O O Hf O O O O Hf Hf Hf Hf O Hf Hf O O O O O Hf Hf O O O Hf Hf Hf O O O O O O O Hf O O O O O O O Hf O O Hf Hf Hf O O Hf O O O O Hf O O O O O O Hf O Te Cs O O Cs Te Te O Te O O O O O Cs Cs O", "tags": "100111011111110000011000110101110111101010111000010100011101000001110001222211122121211111112122112221212221222211121112211212122111221122112212111111111111111111", "positions_angstrom": [[0.947, 9.961, 12.211], [4.524, 10.298, 5.722], [1.972, 4.996, 6.268], [2.789, 7.973, 11.648], [2.296, 4.854, 11.195], [2.784, 2.017, 13.44], [3.104, 3.962, 6.839], [1.235, 8.454, 11.672], [6.317, 9.04, 10.738], [0.818, 8.463, 10.122], [0.225, 7.042, 19.572], [0.522, 0.985, 11.944], [3.438, 0.226, 9.684], [7.568, 2.606, 10.218], [4.598, 0.019, 7.36], [3.506, 0.895, 5.059], [0.924, 6.164, 6.734], [7.426, 4.479, 6.116], [9.435, 8.549, 8.432], [9.119, 3.747, 17.567], [6.872, 0.053, 11.252], [1.912, 10.171, 6.664], [0.801, 6.593, 8.303], [9.848, 1.529, 6.067], [0.249, 7.484, 12.491], [10.052, 5.086, 17.707], [3.828, 8.836, 5.498], [9.383, 1.298, 11.814], [4.62, 3.964, 6.172], [3.702, 2.96, 10.211], [4.28, 6.009, 10.265], [10.372, 7.517, 9.236], [3.237, 8.404, 8.017], [3.277, 1.628, 14.94], [5.341, 8.182, 11.759], [4.089, 6.027, 12.818], [3.045, 1.504, 10.61], [7.57, 10.186, 7.316], [8.19, 6.59, 12.542], [2.565, 8.672, 6.543], [1.383, 1.586, 10.675], [9.697, 3.078, 6.473], [8.097, 6.616, 10.956], [7.538, 8.053, 10.436], [4.14, 7.063, 11.56], [2.15, 1.126, 5.942], [9.974, 0.565, 7.38], [9.91, 5.659, 6.35], [6.497, 2.114, 6.703], [3.407, 4.601, 9.943], [7.138, 0.727, 6.132], [8.088, 1.117, 10.756], [8.919, 4.444, 6.822], [8.658, 4.427, 8.44], [4.135, 9.626, 8.645], [7.367, 4.083, 9.377], [5.462, 9.131, 9.386], [2.773, 5.042, 12.81], [6.092, 4.233, 8.318], [0.704, 7.922, 15.17], [2.488, 2.455, 6.838], [8.942, 10.105, 8.198], [6.124, 3.7, 6.774], [1.508, 7.546, 6.06], [8.492, 1.073, 5.287], [7.272, 5.256, 10.494], [8.802, 0.286, 9.617], [9.517, 6.504, 10.165], [3.309, 4.565, 8.304], [6.03, 0.002, 5.186], [0.724, 1.404, 5.21], [3.472, 1.196, 12.19], [3.611, 2.615, 23.123], [5.361, 3.732, 23.404], [0.115, 5.142, 22.922], [5.355, 5.103, 24.873], [1.822, 3.985, 21.223], [7.139, 0.141, 20.754], [7.07, 5.411, 20.796], [7.114, 1.149, 24.514], [7.112, 10.392, 22.932], [8.802, 1.285, 20.973], [1.86, 10.352, 24.886], [5.326, 2.722, 19.544], [7.109, 7.866, 23.114], [3.581, 1.615, 19.346], [5.014, 2.518, 17.206], [2.086, 8.034, 17.484], [1.918, 8.011, 19.724], [3.59, 0.218, 20.824], [0.18, 5.494, 20.871], [1.878, 2.765, 19.542], [3.6, 5.143, 22.922], [8.692, 2.808, 19.43], [8.865, 3.73, 23.407], [8.858, 5.105, 24.874], [1.903, 9.283, 21.279], [5.305, 3.953, 21.255], [8.867, 10.353, 24.884], [5.362, 10.353, 24.887], [5.359, 8.983, 23.414], [3.645, 5.4, 20.789], [3.608, 10.391, 22.93], [0.045, 1.834, 19.259], [0.114, 2.616, 23.125], [3.605, 6.394, 24.508], [1.862, 3.733, 23.41], [0.029, 0.221, 20.752], [0.113, 10.393, 22.926], [0.108, 7.867, 23.118], [5.365, 2.296, 24.933], [1.854, 7.546, 24.937], [8.87, 9.223, 21.261], [5.312, 9.253, 21.232], [5.391, 1.266, 21.014], [3.613, 1.146, 24.514], [7.085, 1.587, 19.147], [1.952, 6.526, 21.198], [7.01, 6.824, 19.279], [1.864, 2.295, 24.941], [5.36, 7.543, 24.936], [0.654, 5.37, 16.502], [3.626, 4.106, 19.2], [7.107, 6.396, 24.503], [5.155, 8.285, 17.444], [7.104, 5.142, 22.918], [5.408, 8.006, 19.61], [8.86, 8.984, 23.41], [0.114, 1.144, 24.514], [0.04, 9.455, 19.219], [5.368, 6.51, 21.115], [8.847, 7.897, 19.52], [7.116, 2.617, 23.12], [8.855, 7.546, 24.934], [9.132, 6.415, 17.842], [3.549, 9.43, 19.202], [1.858, 8.984, 23.411], [3.607, 7.866, 23.123], [8.845, 8.999, 14.175], [6.944, 4.093, 19.284], [1.858, 5.104, 24.884], [8.863, 2.296, 24.94], [7.178, 9.286, 19.282], [0.108, 6.398, 24.507], [3.416, 8.299, 15.302], [9.576, 7.342, 14.048], [6.01, 9.814, 14.415], [3.234, 3.555, 13.261], [1.808, 1.281, 21.005], [9.948, 4.215, 12.333], [3.591, 9.225, 17.025], [3.444, 3.079, 16.402], [8.929, 3.994, 21.111], [2.013, 6.701, 15.785], [2.004, 2.425, 17.349], [1.141, 1.813, 13.242], [8.822, 6.509, 21.021], [1.674, 5.571, 13.826], [3.639, 6.9, 19.37], [6.601, 5.48, 16.695], [10.346, 0.348, 16.543], [0.447, 4.546, 19.053]]}, "structure_after_r2SCAN": {"cell_angstrom": [10.5, 10.5, 30.0], "elements": "O Si O O O Si Si Si Si O O Si O O O O Si O O O O O O Si O Si O O O O O Si O O O O Si O O Si O O Si O Si Si O O O Si Si Si Si O Si Si O Si O O O Si Si O O O O O O O O O O Hf O O O Hf Hf Hf O O O Hf O O O O Hf Hf Hf Hf O Hf Hf O O O O O Hf Hf O O O Hf Hf Hf O O O O O O O Hf O O O O O O O Hf O O Hf Hf Hf O O Hf O O O O Hf O O O O O O Hf O Te Cs O O Cs Te Te O Te O O O O O Cs Cs O", "tags": "100111011111110000011000110101110111101010111000010100011101000001110001222211122121211111112122112221212221222211121112211212122111221122112212111111111111111111", "positions_angstrom": [[0.893, 10.0, 12.174], [4.524, 10.298, 5.722], [1.972, 4.996, 6.268], [2.697, 7.959, 11.673], [2.192, 4.792, 11.086], [2.743, 1.983, 13.405], [3.104, 3.962, 6.839], [1.156, 8.473, 11.69], [6.268, 9.004, 10.801], [0.786, 8.451, 10.125], [0.11, 6.33, 19.138], [0.486, 1.027, 11.872], [3.41, 0.231, 9.632], [7.511, 2.566, 10.165], [4.598, 0.019, 7.36], [3.506, 0.895, 5.059], [0.924, 6.164, 6.734], [7.426, 4.479, 6.116], [9.435, 8.549, 8.432], [8.911, 3.039, 17.044], [6.855, 0.029, 11.258], [1.912, 10.171, 6.664], [0.801, 6.593, 8.303], [9.848, 1.529, 6.067], [0.113, 7.559, 12.49], [9.826, 4.384, 17.312], [3.828, 8.836, 5.498], [9.338, 1.329, 11.791], [4.62, 3.964, 6.172], [3.687, 2.944, 10.162], [4.212, 6.005, 10.273], [10.351, 7.499, 9.248], [3.237, 8.404, 8.017], [3.253, 1.533, 14.847], [5.252, 8.153, 11.776], [3.925, 5.956, 12.784], [3.0, 1.502, 10.564], [7.57, 10.186, 7.316], [8.148, 6.378, 12.538], [2.565, 8.672, 6.543], [1.34, 1.574, 10.582], [9.697, 3.078, 6.473], [8.079, 6.535, 10.953], [7.496, 8.008, 10.544], [4.044, 7.05, 11.586], [2.15, 1.126, 5.942], [9.974, 0.565, 7.38], [9.91, 5.659, 6.35], [6.497, 2.114, 6.703], [3.375, 4.582, 9.933], [7.138, 0.727, 6.132], [8.048, 1.099, 10.744], [8.919, 4.444, 6.822], [8.658, 4.427, 8.44], [4.135, 9.626, 8.645], [7.365, 4.055, 9.372], [5.448, 9.127, 9.413], [2.62, 4.959, 12.684], [6.092, 4.233, 8.318], [0.505, 7.516, 15.19], [2.488, 2.455, 6.838], [8.942, 10.105, 8.198], [6.124, 3.7, 6.774], [1.508, 7.546, 6.06], [8.492, 1.073, 5.287], [7.221, 5.218, 10.469], [8.787, 0.276, 9.613], [9.475, 6.484, 10.132], [3.309, 4.565, 8.304], [6.03, 0.002, 5.186], [0.724, 1.404, 5.21], [3.41, 1.196, 12.126], [3.464, 1.942, 22.742], [5.214, 3.059, 23.024], [-0.033, 4.469, 22.542], [5.207, 4.43, 24.493], [1.706, 3.354, 20.806], [7.023, -0.544, 20.382], [6.926, 4.764, 20.437], [6.966, 0.476, 24.133], [6.964, 9.719, 22.551], [8.652, 0.649, 20.596], [1.712, 9.679, 24.505], [5.277, 2.034, 19.178], [6.961, 7.193, 22.734], [3.451, 1.035, 19.054], [4.939, 2.048, 16.973], [1.959, 7.618, 17.242], [1.76, 7.368, 19.368], [3.468, -0.406, 20.488], [0.02, 4.843, 20.504], [1.668, 2.061, 19.218], [3.452, 4.47, 22.542], [8.591, 2.166, 19.073], [8.717, 3.057, 23.027], [8.71, 4.432, 24.494], [1.756, 8.639, 20.898], [5.105, 3.308, 20.824], [8.719, 9.68, 24.503], [5.214, 9.68, 24.507], [5.211, 8.31, 23.034], [3.489, 4.759, 20.404], [3.461, 9.718, 22.55], [-0.11, 1.109, 18.877], [-0.034, 1.942, 22.744], [3.457, 5.721, 24.127], [1.714, 3.06, 23.03], [-0.137, -0.468, 20.398], [-0.035, 9.72, 22.546], [-0.04, 7.194, 22.737], [5.218, 1.622, 24.553], [1.706, 6.873, 24.557], [8.718, 8.568, 20.879], [5.186, 8.598, 20.864], [5.304, 0.599, 20.636], [3.465, 0.473, 24.133], [6.988, 0.912, 18.723], [1.806, 5.877, 20.829], [6.846, 6.159, 18.922], [1.716, 1.622, 24.56], [5.212, 6.87, 24.555], [0.41, 4.674, 16.117], [3.436, 3.515, 18.622], [6.959, 5.723, 24.123], [5.02, 7.661, 17.09], [6.956, 4.468, 22.538], [5.262, 7.355, 19.261], [8.712, 8.31, 23.03], [-0.034, 0.471, 24.134], [-0.136, 8.762, 18.864], [5.202, 5.859, 20.754], [8.723, 7.222, 19.115], [6.968, 1.943, 22.74], [8.707, 6.872, 24.554], [8.918, 5.721, 17.48], [3.465, 8.832, 18.855], [1.71, 8.31, 23.03], [3.459, 7.193, 22.743], [8.696, 8.832, 14.214], [6.858, 3.431, 18.937], [1.71, 4.43, 24.504], [8.715, 1.623, 24.56], [7.046, 8.622, 18.882], [-0.04, 5.724, 24.127], [3.17, 7.709, 15.037], [9.427, 7.194, 13.981], [6.415, 10.307, 15.355], [3.149, 3.541, 13.236], [1.64, 0.61, 20.656], [9.248, 3.6, 13.944], [3.499, 8.672, 16.722], [3.326, 2.893, 16.534], [8.784, 3.336, 20.767], [1.836, 6.227, 15.572], [1.858, 1.948, 17.109], [1.084, 1.843, 13.176], [8.686, 5.862, 20.632], [1.448, 5.502, 13.632], [3.488, 6.254, 18.989], [6.387, 5.022, 16.33], [10.56, -0.136, 16.194], [0.084, 3.79, 18.716]]}, "run_times": ["melt and quench of 2 cells with the learned potential PET-MAD, 64 runs (162 atoms): 2,031 to 5,428 s each on 4 vCPUs (AMD EPYC, Intel Xeon).", "r²SCAN relaxation, 127 runs (162 atoms): 138 to 1,164 s each on 16 vCPUs (AMD EPYC, Intel Xeon).", "HSE06 single point, 4 runs (162 atoms): 661 to 1,314 s each on 16 vCPUs (AMD EPYC, Intel Xeon)."]}